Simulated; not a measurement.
{"formula": "Sr2MgZnBi4", "space_group": "I-4m2", "property": "optical response and colour of a metal", "method": {"name": "r²SCAN+rVV10", "program": "dft", "known_error": "In our tests on 21 metals, its reflectance near 633 nm missed the measured one by 4 percentage points in the median, but by 19 to 28 in copper, TiN and AuAl₂, and in an earlier test by 38 in VN."}, "notes": ["The spectrum is that of independent particles, without local fields or spin–orbit coupling. The free electrons' damping isn't calculated, but taken as 0.1 eV. The transitions between bands are smeared by 0.1 eV, and their lifetimes, which would smooth peaks and dips, are left out.", "A reflectance is a flat surface's at normal incidence, and the colour is that of its mirror reflection in daylight. They and ε are means over polarisations. The film is free-standing and has that mean ε, and the sunlight is AM1.5G. The sphere is far smaller than the wavelength, and a value for a range is a mean over photon energy. The dip is the lowest clear local minimum from 390 to 750 nm, and its place is only rough.", "The lowest plasmon is taken as the first energy at which ε₁ rises through zero with an ε₂ under 2, or under 5 if that zero is sharp. The strongest peak of energy loss can lie far higher."], "values": {"unscreened_plasma_energy_of_free_electrons_eV": 4.0, "least_unscreened_plasma_energy_over_polarisations_eV": 0.53, "polarisation_of_plasmon_and_onset": "across c", "lowest_plasmon_eV": 1.66, "interband_onset_eV": null, "width_of_clear_window_above_plasmon_eV": 0.0, "reflectance_percent": {"450 nm": 50, "550 nm": 37, "633 nm": 29, "650 nm": 27}, "permittivity_at_633_nm": {"ε1": 10, "ε2": 5.4}, "dip_in_reflectance": {"wavelength_nm": 690, "reflectance_percent": 26}, "interband_ε2": {"0.5 eV": 8.7, "0.75 eV": 8.8, "1 eV": 4.1, "1.25 eV": 3.1, "1.5 eV": 3.7, "2 eV": 5.8, "3 eV": 18, "5 eV": 7.9}, "colour_CIELAB": {"L*": 67, "a*": -2, "b*": -13, "C*": 13}, "sunlight_absorbed_by_an_opaque_piece_percent": 51, "daylight_through_a_10_nm_film_percent": 39, "width_of_hyperbolic_range_eV": 1.19, "absorption_of_a_small_sphere_in_water_um2_per_um3": {"400 to 700 nm": 9.1, "700 to 1350 nm": 12}, "mean_interband_ε2_from_800_to_2500_nm": 5.2}, "structure": {"cell": {"a": 4.546, "c": 23.491}, "sites": [["Sr", "4e", 0, 0, 0.1133], ["Mg", "2c", 0, 0.5, 0.25], ["Zn", "2d", 0, 0.5, 0.75], ["Bi", "4e", 0, 0, 0.3272], ["Bi", "4f", 0, 0.5, 0.5009]], "relaxed_in": "r²SCAN+rVV10", "starting_structure": "a calculated one from the Open Quantum Materials Database"}, "ground_state": {"method": "r²SCAN+rVV10", "program": "dft", "energy_above_hull_meV_per_atom": 10, "magnetic_order": "none"}, "notes_on_the_results": {"notes": ["The free electrons' plasma energy is 4.00 eV (4.9 across c and 0.5 along c). The plasmon is given for light polarised across c, where the crystal conducts best. With the transitions between bands, the lowest plasmon lies at 1.66 eV, where that polarisation's ε₁ rises through zero and ε₂, with the free electrons' part, is 3.6. With such a loss a zero counts only if its width is under a fifth of its energy, and this one's width is 0.32 eV. By axis, the lowest plasmons are: 1.66 eV across c and none under 8 eV along c.", "Up to 8 eV, the mean ε₂ of the transitions between bands has a local peak of 21 at 2.8 eV. For light polarised across c, the ε₂ of the transitions between bands is already over 1 at 0.3 eV, the lowest energy that is looked at, so no onset is given. It is over 1 at the plasmon, so no clear window, in which it would stay under 1, opens there.", "At 633 nm, by axis, ε is 6.0 + 4.0i across c and 18 + 8.1i along c. Depending on the polarisation, it reflects 23% across c and 41% along c, a contrast of 18 points.", "Between 0.5 and 5 eV, a small sphere of it in water absorbs with its most prominent peak at 1.55 eV, where its cross-section for each volume is 28 μm² per μm³ and ε is −2.8 + 3.8i for the polarisation that absorbs most. By 5 eV that cross-section has risen further, to 65. The sphere's plasmon needs ε₁ near −3.5 and a small ε₂.", "From 0.3 eV, the lowest energy that is looked at, to 1.49 eV the crystal is hyperbolic: ε₁ is negative for one polarisation and positive for another, and in both larger in size than ε₂. The loss matters least at 0.56 eV, where ε is −94 + 22i across c and 14 + 2.1i along c. Its upper end is set by the negative ε₁, and just beyond it ε is −4.0 + 4.2i across c."]}, "run_times": {"this_property": ["r²SCAN+rVV10 single point with independent-particle optics (8 atoms, 256 k-points, 128-point k-mesh for the optics, 127 bands, k·p interpolation between the k-points): 2.3 min on 4 vCPUs (AMD EPYC)."]}}